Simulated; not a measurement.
{"formula": "(H3O)2MgZr2(SO4)6·2H2O", "space_group": "P1", "property": "vacancy", "of": {"defect": "S vacancy", "charge": 0}, "method": {"name": "r²SCAN+rVV10 supercell, relaxed in a fixed cell", "program": "dft", "known_error": "In 25 pure metals the vacancy's energy was 0.3 eV from the measured one on average and up to 1.1 eV off, and five vacancies other than O's in compounds with a gap were 0.2 to 1.1 eV too low; no alloy or metallic compound was checked, and of magnetic compounds only two oxides, whose O vacancies were 0.3 and 0.9 eV too high."}, "notes": ["Only the neutral defect was calculated, though in a crystal with a gap a charged one may cost less.", "An element's sites are numbered in the order in which the structure lists them.", "The remaining notes are on the crystal's structure and ground state.", "The gap in r²SCAN+rVV10 is typically 20 to 30% too narrow, by our tests."], "caution": "Some of these results are doubtful; see the notes after them.", "values": {"formation_energy_with_its_atom_put_in_its_element_eV": null, "element_as": null, "change_of_net_moment_muB": null}, "structure": {"cell": {"a": 5.054, "b": 8.298, "c": 12.719, "alpha": 92.51, "beta": 91.53, "gamma": 95.56}, "sites": [["Mg", "1a", 0.0474, -0.0027, 0.0048], ["Zr", "1a", 0.1385, 0.4199, 0.9739], ["Zr", "1a", 0.6826, 0.1692, 0.6234], ["H", "1a", 0.033, 0.6349, 0.6283], ["H", "1a", 0.1089, 0.0767, 0.3485], ["H", "1a", 0.1308, 0.9337, 0.2545], ["H", "1a", 0.2632, 0.9079, 0.3727], ["H", "1a", 0.2867, 0.7082, 0.6849], ["H", "1a", 0.5182, 0.5108, 0.3904], ["H", "1a", 0.5516, 0.5944, 0.2773], ["H", "1a", 0.643, 0.4146, 0.2875], ["H", "1a", 0.5717, 0.8357, 0.9765], ["H", "1a", 0.716, 0.8261, 0.8719], ["S", "1a", 0.1869, 0.329, 0.4779], ["S", "1a", 0.2019, 0.0773, 0.8042], ["S", "1a", 0.1843, 0.6906, 0.1197], ["S", "1a", 0.5915, 0.216, 0.1075], ["S", "1a", 0.6512, 0.8656, 0.5147], ["S", "1a", 0.6362, 0.5135, 0.7993], ["O", "1a", 0.0263, 0.8309, 0.1196], ["O", "1a", 0.0071, 0.534, 0.1195], ["O", "1a", 0.1306, 0.1836, 0.8984], ["O", "1a", 0.1267, 0.2544, 0.373], ["O", "1a", 0.1125, 0.9552, 0.3296], ["O", "1a", 0.1807, 0.9169, 0.8455], ["O", "1a", 0.1601, 0.6135, 0.6827], ["O", "1a", 0.324, 0.4901, 0.4737], ["O", "1a", 0.3791, 0.7089, 0.2051], ["O", "1a", 0.4209, 0.0674, 0.0755], ["O", "1a", 0.3093, 0.6716, 0.013], ["O", "1a", 0.3612, 0.222, 0.5375], ["O", "1a", 0.4699, 0.1325, 0.7722], ["O", "1a", 0.4682, 0.3571, 0.0632], ["O", "1a", 0.4638, 0.8291, 0.4257], ["O", "1a", 0.6384, 0.5223, 0.3251], ["O", "1a", 0.3786, 0.4589, 0.8475], ["O", "1a", 0.6289, 0.2377, 0.2201], ["O", "1a", 0.5093, 0.9219, 0.6127], ["O", "1a", 0.6572, 0.6813, 0.7774], ["O", "1a", 0.716, 0.8898, 0.9388], ["O", "1a", 0.6794, 0.407, 0.7085], ["O", "1a", 0.8587, 0.2115, 0.0557], ["O", "1a", 0.8192, 0.0263, 0.4989], ["O", "1a", 0.8112, 0.7367, 0.533], ["O", "1a", 0.8375, 0.4831, 0.8859], ["O", "1a", 0.9434, 0.3339, 0.5409], ["O", "1a", 1.0085, 0.099, 0.7187]], "relaxed_in": "r²SCAN+rVV10", "starting_structure": "a calculated one from the Alexandria database"}, "ground_state": {"method": "r²SCAN+rVV10", "program": "dft", "energy_above_hull_meV_per_atom": 54, "magnetic_order": "none"}, "notes_on_the_results": {"notes": ["Those differ slightly, which adds to the error of any difference between the runs, and can by itself fail a check.", "Its energy isn't settled. Of the 48 atoms over 5.0 Å away, it moves 8 by more than the 0.5 Å that is allowed. The largest such move is H's 0.89 Å, so the supercell may be too small for it, or the crystal unstable. In a supercell of 94 atoms that repeats every 9.3 Å, the calculation gave 6.45 eV for the vacancy on S6, against orthorhombic S₈ (space group Fddd). The cell's net moment changed by 2.00 μB. A lone vacancy's energy in this crystal may be very different, so nothing here counts as a value. A learned potential (PET-OMat) gave DFT its first guess. 20 further starting structures for DFT, on two of the sites, had a new bond or two between the vacancy's anions, or one anion moved into the empty site. Those gave no clearly lower form.", "The remaining notes are on the crystal's structure and ground state.", "The crystal's relaxation moved far from the starting structure.", "Another structure of this formula, one from the Materials Project in space group P1 too but with its atoms arranged differently, lies 18 meV per atom below the crystal."]}, "run_times": {"this_property": ["The learned potential PET-OMat, relaxations of a supercell with a vacancy (93 atoms, 6 defect positions): 7.0 min on 16 vCPUs (AMD EPYC).", "r²SCAN+rVV10 relaxation in a fixed cell, 38 runs (8 k-points): from 52 s (93 atoms, 16 steps) to 5.7 min (93 atoms, spin-polarised, 15 steps) on 16 vCPUs, summing to 2.0 h.", "r²SCAN+rVV10 single point, 59 runs: from 26 s (47 atoms, 16 k-points) to 3.8 min (93 atoms, 8 k-points, spin-polarised) on 16 vCPUs, summing to 74 min.", "r²SCAN+rVV10 single point, 9 runs (93 atoms, 8 k-points, spin-polarised): 3.1 to 38 min each on 16 vCPUs, summing to 2.4 h.", "Together these used 91 vCPU-hours.", "Its runs, timed or not, include those on the perfect crystal, but not any shared ones behind its element's energy."]}}